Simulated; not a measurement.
{"formula": "KAuS3", "space_group": "C2/c", "property": "band gap", "method": {"name": "HSE06, without phonons or spin–orbit coupling, but for the values that name the coupling", "program": "dft", "known_error": "In our tests on 150 semiconductors to which it gave 1 to 4 eV, HSE06 missed the measured gap by 0.3 eV on average, and was up to about 1 eV too narrow in ionic ones."}, "notes": ["HSE06's band edges were sought on its k-mesh, at points where the ground state's bands lie at or near their edges, and where its own levels pointed to a narrower gap. So a place that symmetry doesn't fix is usually taken from those bands, and is only rough.", "The change that spin–orbit coupling makes to the gap is from HSE06 made self-consistent with it.", "Coordinates of k are in the reciprocal axes of the conventional cell."], "structure": {"cell": {"a": 6.323, "b": 11.765, "c": 7.093, "beta": 103.5}, "sites": [["K", "4e", 0, 0.1504, 0.25], ["Au", "4e", 0, 0.4269, 0.25], ["S", "4e", 0, 0.8087, 0.25], ["S", "8f", 0.2356, 0.0849, 0.9223]], "relaxed_in": "r²SCAN+rVV10", "starting_structure": "a calculated one, made by putting other elements into a structure from the Materials Project or the Crystallography Open Database and relaxing it with the learned potential PET-OMat"}, "values": {"band_gap_eV": 2.73, "gap_type": "indirect", "valence_top_at": "near k = (0.21, 1, 0.25)", "conduction_bottom_at": "near k = (0.48, 0.03, −0.18)", "least_direct_gap_eV": 2.88, "least_direct_gap_at": "near k = (0.36, 1, −0.42)", "band_gap_with_spin_orbit_eV": 2.7, "least_direct_gap_with_spin_orbit_eV": 2.84}, "ground_state": {"method": "r²SCAN+rVV10", "program": "dft", "energy_above_hull_meV_per_atom": 52, "band_gap_eV": 2.03, "band_gap_with_spin_orbit_eV": 2.01, "magnetic_order": "none"}, "run_times": {"this_property": ["HSE06 single point with band energies, 2 runs (10 atoms): 9 s (18 k-points, bands at 3 k-points) and 19 s (36 k-points, bands at 9 k-points) on 16 vCPUs (Intel Xeon).", "HSE06+SOC single point with band energies (10 atoms, 18 k-points, bands at 3 k-points): 65 s on 16 vCPUs (Intel Xeon).", "Together these used 25 vCPU-minutes."]}}